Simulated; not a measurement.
{"formula": "InTi4Se8", "space_group": "F-43m", "property": "magnetocrystalline anisotropy and orbital moments", "method": {"name": "r²SCAN with spin–orbit coupling, by second variation with a local stand-in for r²SCAN's exchange–correlation kernel in the spins' response", "program": "dft", "known_error": "Our tests hardly cover such a crystal, and so don't give its error."}, "notes": ["In the calculated order, spins are parallel out to 3.31 Å, and opposed in 2/3 of the Ti–Ti pairs at 4.24 Å. The real crystal's pattern can be another.", "Orbital moments are means over a site's atoms, within atomic spheres, in second variation, and positive where parallel to the atom's spin.", "The finest k-mesh has 512 points, with 320 empty bands and a smearing of 0.1 eV.", "The anisotropy is for 0 K, and includes the dipolar energy. We haven't tested the orbital moments against measurements.", "An element's sites are numbered as they come in the structure.", "The remaining notes are on the crystal's structure and ground state.", "r²SCAN can choose the wrong magnetic order, or give one to a crystal that really has none."], "caution": "Some of these results are doubtful; see the notes after them.", "values": {"anisotropy_constant_MJ_per_m3": -0.0003, "anisotropy_energy_meV_per_magnetic_atom": -0.0002, "easy_plane_at_right_angles_to": "c", "direction_is_clear_of_the_known_error": false, "orbital_moments_μB": {"spins along c": {"Ti": -0.009}, "spins along a": {"Ti": -0.01}}}, "structure": {"cell": {"a": 10.669}, "sites": [["In", "4a", 0, 0, 0], ["Ti", "16e", 0.3904, 0.3904, 0.3904], ["Se", "16e", 0.1392, 0.1392, 0.1392], ["Se", "16e", 0.6249, 0.6249, 0.6249]], "relaxed_in": "r²SCAN", "starting_structure": "a calculated one from the Alexandria database"}, "ground_state": {"method": "r²SCAN", "program": "dft", "energy_above_hull_meV_per_atom": 6, "magnetic_order": "antiferromagnetic"}, "notes_on_the_results": {"notes": ["These values may be far off, even in sign, since it is an insulator whose Ti has 0 of one spin's d orbitals, and none of the other's, over 80% full.", "Spin–orbit coupling is added to the collinear state by second variation. In r²SCAN the spin moments within atomic spheres are Ti ±0.58, Se2 ±0.03 μB.", "The spins come out lying in the plane at right angles to c. Along c they cost 0.0002 meV per magnetic atom more, so K = −0.0003 MJ/m³, to within about 0.0025 from the k-points and their smearing. K is too near its error, so which direction is easier isn't settled. The order has less symmetry than the crystal, and this is for the domain whose spins are reversed by the shortest step along [011] and kept by that along [110].", "In meV per magnetic atom, the energy along a less that along c is made of +0.0007 from spin–orbit coupling in second variation and −0.0009 from the dipolar fields of every atom's moment, an anion's too (without a sample's shape). Half the change in each element's spin–orbit energy is In +0.0002, Ti −0.0019, Se +0.0024. That splits what two elements cause together equally between them, and would add up to the first part if second order were exact.", "The elements' parts nearly cancel, so second variation may be far off a self-consistent result.", "The remaining notes are on the crystal's structure and ground state.", "Calculated moments can open a gap as narrow as this crystal's in one that is really a metal, as r²SCAN's do in TaSe₂, though a real gap may also be wider."]}, "run_times": {"this_property": ["r²SCAN single point with force-theorem magnetic anisotropy, 3 runs (26 atoms, spin-polarised): from 3.2 min (64 k-points) to 11 min (64 k-points, 512-point k-mesh for the non-self-consistent bands) on 16 vCPUs, summing to 21 min.", "pymatgen, Ewald sums of magnetic dipoles: 1 s on 4 vCPUs (AMD EPYC).", "Together these used 5.7 vCPU-hours."]}}